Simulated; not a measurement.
{"formula": "Cs2CeCo2O6", "space_group": "R-3m", "property": "orbital make-up of the electronic states", "method": {"name": "r²SCAN+U (U = 1 eV on Ce and 2.3 eV on Co), with Löwdin's projections of the states", "program": "dft", "known_error": "We haven't tested it with a U on an f shell, and without a U another choice of orbitals often changes a share by 10 to 60% of itself, and typically moves a centre by 0.1 eV, or by 0.3 for an early metal's d and 0.7 for a metal's p."}, "notes": ["The DFT code projects the states on free atoms' orbitals, made orthogonal by Löwdin's method, and our own script averages over energy, so counts and shares are approximate.", "A shell's centre is the mean energy of the middle 80% of its filled states, over all its element's atoms, and its marks are the means around their 10% and 90% points. Its count includes its share of the bonds, so a formally empty shell has one too.", "What a shell has below the lowest energy that is counted, as in the 2s bands of N, O and F, is left out, so its count can be short.", "Energies are from the valence-band top, and states are counted down to −12 eV, or −17 for Cs 5p. A shell may have gaps between its marks, so its centre is a mean and needn't be a level. Weight in a distant band can pull a mark far out, and the centre too.", "The U lowers the filled states of the shell that it acts on and raises the empty ones, so these figures depend on its size.", "The shares of the highest filled and the lowest empty state are means over any states that are degenerate with them. Those within 0.3 eV can differ, since a flatter band nearby can outweigh that state.", "The rest of the states lies in shells that aren't named, such as most elements' outer s, or in no orbital, as between the atoms. Most metals' empty p shells aren't projected on, so their neighbours' counts and shares take in part of that weight.", "The empty d shell of Cs isn't projected on, so the other atoms' shares take in part of that weight.", "The d shell of Ce is wide enough to take in part of the neighbours' states, so its weight in the filled states can be too high.", "These states are calculated without spin–orbit coupling, which would split Ce 4f and Cs 5p.", "The remaining notes are on the crystal's structure and ground state.", "In our tests on oxides, the gap in r²SCAN with a U missed measured ones by 0.5 eV on average, and was about as often too wide as too narrow.", "r²SCAN+U can choose the wrong magnetic order, or give one to a crystal that really has none."], "caution": "The crystal's structure or ground state is in some doubt; see the notes after the results.", "structure": {"cell": {"a": 6.178, "c": 19.101}, "sites": [["Cs", "6c", 0, 0, 0.2118], ["Ce", "3a", 0, 0, 0], ["Co", "6c", 0, 0, 0.4049], ["O", "18h", 0.1649, 0.8351, 0.5956]], "relaxed_in": "r²SCAN+U (U = 1 eV on Ce and 2.3 eV on Co)", "starting_structure": "a calculated one from the Alexandria database"}, "values": {"filled_shells": {"Cs 5p": {"electrons_per_atom": 5.9, "centre_eV": -6.89, "lower_mark_eV": -7.3, "upper_mark_eV": -5.9}, "Ce 5d": {"electrons_per_atom": 1.5, "centre_eV": -2.84, "lower_mark_eV": -5.8, "upper_mark_eV": -1.2}, "Ce 4f": {"electrons_per_atom": 0.9, "centre_eV": -1.39, "lower_mark_eV": -2.9, "upper_mark_eV": -0.2}, "Co 3d": {"electrons_per_atom": 6.8, "centre_eV": -4.37, "lower_mark_eV": -6.2, "upper_mark_eV": -1.1}, "O 2p": {"electrons_per_atom": 5.0, "centre_eV": -1.98, "lower_mark_eV": -4.3, "upper_mark_eV": -0.6}}, "shares_within_0.3_eV_of_the_valence_band_top_percent": {"O 2p": 71, "Co 3d": 18, "Ce 4f": 5, "Ce 5d": 1, "the rest": 4}, "shares_within_0.3_eV_of_the_conduction_band_bottom_percent": {"Ce 4f": 75, "Co 3d": 19, "O 2p": 4, "Ce 5d": 1, "the rest": 1}, "shares_of_the_highest_filled_state_percent": {"O 2p": 71, "Co 3d": 18, "Ce 4f": 6, "Ce 5d": 1, "the rest": 3}, "shares_of_the_lowest_empty_state_percent": {"Ce 4f": 71, "Co 3d": 22, "O 2p": 5, "the rest": 2}}, "ground_state": {"method": "r²SCAN+U", "program": "dft", "energy_above_hull_meV_per_atom": 94, "magnetic_order": "antiferromagnetic"}, "notes_on_the_results": {"notes": ["The highest energy at which Cs 5p holds most of the states is −6.41 eV, and the next band begins 0.15 eV above that.", "The remaining notes are on the crystal's structure and ground state.", "The electrons with a U may settle in several states, and this is the lowest that a search found in this cell."]}, "run_times": {"this_property": ["r²SCAN+U single point with density of states (22 atoms, 75 k-points, 600-point k-mesh for the density of states, spin-polarised): 3.2 min on 16 vCPUs (Intel Xeon)."]}}